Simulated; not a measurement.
{"formula": "SrSnTeSe", "space_group": "Pmm2", "property": "effective masses", "method": {"name": "r²SCAN+rVV10 without spin–orbit coupling or phonons, as the bare bands' conductivity masses, averaged over each edge's carriers at 300 K", "program": "The DFT code and BoltzTraP2 26.3.1", "known_error": "In our tests against HSE06 with spin–orbit coupling, r²SCAN's mean masses were 8% off for the electrons of 12 semiconductors and 13% off for the holes of nine, which were mostly too light."}, "notes": ["A carrier's mass is the harmonic mean over directions.", "The distance to the next band is the least at one k-point, among the states within 0.1 eV of the edge.", "Spin–orbit coupling on its heavy atoms can change the masses markedly.", "Coordinates of k are in the reciprocal axes of the conventional cell.", "The remaining notes are on the crystal's structure and ground state.", "Without spin–orbit coupling, a narrow gap in r²SCAN+rVV10 of a compound of Sb, Te, Hg or Tl can be too wide as well as too narrow.", "With spin–orbit coupling a gap in r²SCAN+rVV10 is usually too narrow, so it needn't be nearer the real one than the gap without."], "values": {"electron_mass_mₑ": 0.31, "electron_masses_by_direction_mₑ": {"along c": 0.23, "along b": 0.34, "along a": 0.44}, "electron_density_of_states_mass_mₑ": 0.63, "effective_density_of_conduction_states_at_300_K_per_cm3": 1.3e+19, "conduction_bottom_at": "near k = (0, 0.4, 0.5)", "distance_to_the_next_conduction_band_eV": 0.55, "hole_mass_mₑ": 0.15, "hole_masses_by_direction_mₑ": {"along b": 0.058, "along c": 0.65, "along a": 0.84}, "hole_density_of_states_mass_mₑ": 0.33, "effective_density_of_valence_states_at_300_K_per_cm3": 4.7e+18, "valence_top_at": "zone-boundary point k = (0.5, 0.5, 0)", "distance_to_the_next_valence_band_eV": 1.54}, "structure": {"cell": {"a": 4.448, "b": 6.304, "c": 4.709}, "sites": [["Sr", "1a", 0, 0, 0], ["Sn", "1d", 0.5, 0.5, 0.4305], ["Te", "1c", 0.5, 0, 0.4968], ["Se", "1b", 0, 0.5, 0.0512]], "relaxed_in": "r²SCAN+rVV10", "starting_structure": "a calculated one from the Alexandria database"}, "ground_state": {"method": "r²SCAN+rVV10", "program": "dft", "energy_above_hull_meV_per_atom": 112, "magnetic_order": "none"}, "run_times": {"this_property": ["r²SCAN+rVV10 single point with band energies, 5 runs (4 atoms, 180 k-points): from 8 s (bands at 1 k-point) to 17 s (bands at 252 k-points) on 4 vCPUs (AMD EPYC), summing to 69 s.", "r²SCAN+rVV10 single point with band energies, 2 runs (4 atoms, 180 k-points, bands at 320 k-points): 8 to 11 s each on 16 vCPUs (AMD EPYC).", "BoltzTraP2, band interpolation and Boltzmann transport (4 atoms, 2 bands, 745 irreducible k-points): 35 s on 4 vCPUs (AMD EPYC).", "Together these used 12 vCPU-minutes."]}}